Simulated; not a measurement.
{"formula": "Tl3U2NpTe6", "space_group": "C2/m", "property": "effective masses", "method": {"name": "r²SCAN+rVV10 without spin–orbit coupling or phonons, as the bare bands' conductivity masses, averaged over each edge's carriers at 300 K", "program": "The DFT code and BoltzTraP2 26.3.1", "known_error": "We have no test on magnets or on f bands, whose masses depend strongly on the functional."}, "notes": ["A carrier's mass is the harmonic mean over directions.", "The distance to the next band is the least at one k-point, among the states within 0.1 eV of the edge.", "The moments are held in their order, which a real crystal may have lost at 300 K. Another order, even of nearly the same energy, can halve or double a heavy mass.", "Values are capped at 50 mₑ. A heavier mass is only rough, and the interpolation's noise can make it far too light.", "In reality an actinide's 5f bands are much changed by spin–orbit coupling and by correlation, which are left out, so the figures for any edge that is made of them are only a rough guide.", "The remaining notes are on the crystal's structure and ground state.", "A partly filled 5f shell has several states in r²SCAN, and a calculation can end in one that is up to 0.1 eV per atom above the lowest, with another gap and another ranking of the magnetic orders.", "The ground state's moments on uranium and neptunium are the spins alone, without the orbital moments that spin–orbit coupling brings. The real moments on uranium and neptunium, and their order, may be quite different, or they may vanish.", "The ground state's band edges weren't searched for again with spin–orbit coupling, so its gap with that may be too wide. The ground state's two gaps alone don't show whether spin–orbit coupling has inverted the bands.", "With spin–orbit coupling a gap in r²SCAN+rVV10 is usually too narrow, unless the bands are inverted, so it needn't be nearer the real one than the gap without.", "r²SCAN+rVV10 can choose the wrong magnetic order, or give one to a crystal that really has none."], "caution": "Some of these results are doubtful; see the notes after them.", "values": {"electron_mass_mₑ": 0.35, "electron_masses_by_direction_mₑ": {"along b": 0.23, "along a": 0.24, "normal to the ab plane": "over 50"}, "electron_density_of_states_mass_mₑ": 1.9, "effective_density_of_conduction_states_at_300_K_per_cm3": 6.6e+19, "distance_to_the_next_conduction_band_of_its_spin_eV": 0.11, "hole_mass_mₑ": 0.71, "hole_masses_by_direction_mₑ": {"along b": 0.42, "along a": 0.56, "normal to the ab plane": "over 50"}, "hole_density_of_states_mass_mₑ": 2.5, "effective_density_of_valence_states_at_300_K_per_cm3": 9.8e+19, "distance_to_the_next_valence_band_of_its_spin_eV": 0.0}, "structure": {"cell": {"a": 7.787, "b": 13.475, "c": 8.545, "beta": 107.61}, "sites": [["Tl", "2a", 0, 0, 0], ["Tl", "4g", 0, 0.3328, 0], ["U", "4h", 0, 0.1663, 0.5], ["Np", "2d", 0, 0.5, 0.5], ["Te", "4i", 0.2406, 0, 0.7224], ["Te", "8j", 0.2407, 0.3334, 0.7218]], "relaxed_in": "r²SCAN+rVV10", "starting_structure": "a calculated one from the Alexandria database"}, "ground_state": {"method": "r²SCAN+rVV10", "program": "dft", "energy_above_hull_meV_per_atom": 0, "magnetic_order": "antiferromagnetic"}, "notes_on_the_results": {"notes": ["Spin–orbit coupling, which is left out, takes much of r²SCAN+rVV10's gap, so the real masses may be far from these, and even several times lighter.", "Electrons: 0.23 mₑ along b, 0.24 along a and 200 normal to the ab plane, with a harmonic mean of 0.35. Their density-of-states mass, with all bands and valleys, is 1.91 mₑ. At the edge's own wavevector, the next band of its spin lies 0.34 eV higher. Among the states within 0.1 eV of the edge, that vertical distance falls to about 0.11 eV.", "Holes: 0.42 mₑ along b, 0.56 along a and over 81 normal to the ab plane, with a harmonic mean of 0.71. Their density-of-states mass, with all bands and valleys, is 2.47 mₑ. At the edge's own wavevector, the next band of its spin lies 0.24 eV lower. Among the states within 0.1 eV of the edge, that vertical distance falls to zero.", "HSE06 puts a band edge in another valley, so the masses may differ from these.", "The gap of these bands, 0.39 eV, is well under HSE06's, 1.00, so a light band's mass is probably too light.", "The magnetic cell is twice as large as the crystal's primitive cell. That folds the bands, so the next band can be the same one, brought from another wavevector.", "The remaining notes are on the crystal's structure and ground state.", "In r²SCAN+rVV10, a gap as narrow as this crystal's is often half the real one, or less."]}, "run_times": {"this_property": ["r²SCAN+rVV10 single point with band energies, 7 runs (24 atoms, 50 k-points, spin-polarised): from 7.5 min (bands at 24 k-points) to 25 min (bands at 320 k-points) on 16 vCPUs, summing to 95 min.", "BoltzTraP2, band interpolation and Boltzmann transport (24 atoms, 18 bands, 696 irreducible k-points): 16 s on 4 vCPUs (AMD EPYC).", "Together these used 25 vCPU-hours."]}}